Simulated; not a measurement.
{"film": "amorphous In–Zn oxide (In:Zn = 2:1)", "defect": "an oxygen vacancy", "method": "Plane-wave PAW DFT in VASP 6.6.1, with the potentials In_d, Ga_d_GW, Zn, O and H, at 450 eV, in a periodic amorphous cell of about 72 metal atoms, made self-consistent at the one k-point (¼, ¼, ¼). Each run begins with a rough one in PBEsol, which in a charged cell gives a BRMIX warning, as it starts from neutral atoms. Every run is a single point at a structure that r²SCAN relaxed in our DFT code, in a cell that a learned potential had quenched. A defect's structure is a minimum from a search about one site. It needn't be the lowest there, nor its charge the stable one. The cell has one defect for about 100 O, and a uniform background cancels any charge. Its O are matched to the perfect film's by the least movement, which also names any vacant site, and a distance from the defect is from the nearest of that site and its H. The O K edge is the absorption of X-rays by one O's 1s electron, in the dipole approximation, as the mean of three polarisations. The cell is made self-consistent, without spin, with a whole 1s electron or half of one taken from that O and from the cell, in the meta-GGA r²SCAN or LAK. With that density held, the empty levels are found at four special k-points. A line's energy is its level, plus the cost in total energy of the whole hole in the same functional, plus one constant for each method, which puts crystalline ZnO's highest peak at 537.6 eV, the median of seven published spectra, which span 1.1 eV. Lines are Gaussians, 1 eV wide at half height, and there are no vibrations or excitations of a second electron. Everything is for 528 to 548 eV. The edge is where the cross-section first reaches 0.25 Mb, the mean energy is weighted by it, and a peak is a maximum that stands out by 3% of the highest. An initial-state shift is the depth of r²SCAN's 1s level with no hole, less the mean in the perfect cell. For that, the levels of the half of the atoms that lie furthest from the defect are aligned with the perfect cell's. The O is the hydroxyl's, or at a vacancy the one within 4 Å whose level the vacancy changes most, up or down. It's compared with the O at the same site of the perfect film. A film's spectrum would be the mean over all its O. In, Ga and Zn count as bonded to O within 2.65, 2.35 and 2.5 Å, and to H within 2.45, 2.2 and 2.25, and H to O within 1.3.", "film's_making": "The film is modelled by 8 cubic, periodic and stoichiometric cells of 168 atoms, with no surface and no hydrogen of their own. A learned potential cooled each from a melt, at 30 K/ps from 1,900 to 700 K, at no pressure. Most compositions were cooled more slowly, but those like this one then tend to crystallise. r²SCAN relaxed the cells to zero pressure, though a cube keeps a shear stress of about 1 GPa, and aged them: it put a vacancy (neutral, and +2) or a proton at each O, or a hydride beside each metal atom, relaxed, undid that and relaxed again, and kept any form that was over 0.04 eV lower with no O–O or metal–metal bond. A wider search can still find lower ones. A sputtered or ALD film isn't made so, and its structure may differ.", "known_errors": "At three sites in r²SCAN with a whole hole, a 3×3×3 mesh in place of the four k-points changed the cross-section by 1% on average, and moved the edge and peaks by at most 0.1 eV, though a faint peak can come or go. No larger cell was tried, and no second code has repeated a spectrum.", "lab_check": "Six measured peaks of crystalline β-Ga₂O₃, In₂O₃ and Mg(OH)₂ were compared with our nearest ones. On the scale that we had fixed beforehand, from the highest peaks of ZnO and MgO, r²SCAN's with a whole hole were 1.0 eV off on average, or 30% of the peaks' spacing, which misses our bar of 15%. That matched different peaks of MgO, so after seeing the spectra we set the scale here on ZnO alone. On it the miss is 0.5 eV (15%) with a whole hole in either functional, which is no fresh test. Half a hole does as well on the oxides, but gives no separate first peak in the hydroxide. The heights weren't checked, and we found no measured spectrum of a film like these or of a defect.", "series": "O K edges: oxygen vacancies in amorphous In–Zn oxide (In:Zn = 2:1)", "cell": {"name": "cell 5, site 150", "atoms_with_no_defect": "In48 Zn24 O96", "side_Å": 12.98, "film's_density_g/cm³": 6.48}, "charge": "0", "metals_about_the_vacant_site_in_the_perfect_film": "In3", "atoms_within_4_Å_of_the_defect_or_described_below,_by_their_numbers_in_this_cell,_xyz_in_Å": "the vacant site: 0.00 0.00 0.00; In 46: 1.47 0.29 0.87; In 6: 0.97 -1.89 -0.82; O 138: -1.92 0.56 -1.19; In 0: -2.29 -0.13 0.93; O 113: -1.06 -0.87 2.38; O 86: -0.34 -1.52 -2.44; O 122: -2.06 -2.15 0.00; O 81: 0.74 1.42 2.52; In 36: -0.43 0.59 -2.93; In 19: -1.45 2.73 -0.61; O 156: -2.12 2.00 1.32; Zn 60: -2.39 -1.47 -1.80; O 117: 0.95 -3.06 1.00; O 97: 2.90 1.71 0.25; O 75: 2.87 -1.28 -1.47; O 110: 3.05 -1.16 1.55; O 164: -0.70 2.65 -2.54; In 8: -1.25 -3.00 1.90; O 93: -0.11 3.82 0.62", "about_this_form": ["This form is a minimum in r²SCAN, but not in HSE06. Relaxing it in HSE06 in our DFT code led to another structure, with a move of 0.6 Å. All values here, HSE06's included, are at r²SCAN's structure.", "In r²SCAN this form's highest filled level lies 0.3 to 0.7 eV under the conduction edge. "], "O": "atom 138", "is": "the most changed O within 4 Å", "neighbours_(and_how_many_O_each_metal_has)": "Zn at 2.17 Å (5 O), In at 2.27 Å (5 O), In at 2.28 Å (5 O), In at 2.30 Å (5 O), In at 2.31 Å (6 O)", "from_the_defect_Å": 2.33, "in_the_perfect_film": "Zn at 2.08 Å (5 O), In at 2.15 Å (6 O), In at 2.20 Å (5 O), In at 2.40 Å (5 O), In at 2.42 Å (6 O)", "moved_from_there_Å": 0.33, "initial-state_shift_in_r²SCAN_eV": 0.43, "of_which_the_change_from_the_perfect_film_eV": 0.37, "absorption_in_the_perfect_film": {"cross-section_in_Mb_at_every_0.5_eV_from_528_eV": {"r²SCAN, whole hole": "0.00 0.00 0.00 0.00 0.01 0.03 0.08 0.20 0.40 0.67 0.86 0.83 0.83 0.90 0.87 0.80 0.70 0.64 0.69 0.70 0.71 0.77 0.80 0.76 0.69 0.59 0.50 0.44 0.39 0.33 0.29 0.26 0.23 0.22 0.22 0.24 0.25 0.28 0.30 0.30 0.28", "r²SCAN, half a hole": "0.00 0.00 0.00 0.01 0.03 0.07 0.16 0.28 0.48 0.70 0.78 0.79 0.88 0.96 0.97 0.90 0.78 0.78 0.81 0.84 0.91 1.01 0.99 0.94 0.88 0.79 0.70 0.60 0.50 0.42 0.37 0.31 0.27 0.26 0.27 0.27 0.30 0.33 0.32 0.31 0.31", "LAK, whole hole": "0.00 0.00 0.00 0.00 0.01 0.03 0.09 0.22 0.41 0.66 0.81 0.78 0.80 0.89 0.88 0.79 0.67 0.61 0.65 0.66 0.67 0.73 0.77 0.74 0.67 0.57 0.49 0.44 0.39 0.33 0.28 0.26 0.23 0.21 0.22 0.23 0.25 0.28 0.30 0.29 0.27"}, "peaks_in_eV_(and_Mb)": {"r²SCAN, whole hole": "533.1 (0.86), 534.6 (0.90), 538.9 (0.81)", "r²SCAN, half a hole": "534.8 (0.97), 538.6 (1.01)", "LAK, whole hole": "533.1 (0.81), 534.7 (0.90), 538.9 (0.77), 547.0 (0.30)"}, "edge_eV": {"r²SCAN, whole hole": 531.63, "r²SCAN, half a hole": 531.39, "LAK, whole hole": 531.6}, "mean_energy_eV": {"r²SCAN, whole hole": 538.05, "r²SCAN, half a hole": 538.21, "LAK, whole hole": 538.06}}, "absorption_with_the_defect": {"cross-section_in_Mb_at_every_0.5_eV_from_528_eV": {"r²SCAN, whole hole": "0.00 0.00 0.00 0.00 0.00 0.02 0.11 0.29 0.51 0.74 0.91 0.94 0.90 0.85 0.80 0.74 0.75 0.71 0.70 0.70 0.69 0.66 0.67 0.67 0.58 0.47 0.42 0.44 0.44 0.40 0.37 0.31 0.28 0.24 0.21 0.21 0.25 0.29 0.31 0.31 0.32", "r²SCAN, half a hole": "0.00 0.00 0.00 0.00 0.02 0.09 0.22 0.38 0.57 0.76 0.88 0.95 0.98 1.00 0.91 0.90 0.86 0.82 0.84 0.86 0.85 0.87 0.91 0.84 0.71 0.59 0.59 0.59 0.56 0.51 0.44 0.38 0.32 0.26 0.25 0.27 0.31 0.34 0.33 0.34 0.34", "LAK, whole hole": "0.00 0.00 0.00 0.00 0.00 0.03 0.12 0.30 0.52 0.73 0.86 0.89 0.87 0.85 0.81 0.74 0.72 0.66 0.66 0.67 0.65 0.62 0.63 0.64 0.56 0.46 0.41 0.44 0.44 0.40 0.36 0.32 0.28 0.24 0.21 0.21 0.24 0.29 0.31 0.31 0.32"}, "peaks_in_eV_(and_Mb)": {"r²SCAN, whole hole": "533.5 (0.94), 541.7 (0.45)", "r²SCAN, half a hole": "534.3 (1.00), 538.9 (0.91)", "LAK, whole hole": "533.5 (0.89), 539.3 (0.65), 541.7 (0.45)"}, "edge_eV": {"r²SCAN, whole hole": 531.41, "r²SCAN, half a hole": 531.1, "LAK, whole hole": 531.37}, "mean_energy_eV": {"r²SCAN, whole hole": 537.96, "r²SCAN, half a hole": 538.06, "LAK, whole hole": 537.97}}, "change_from_the_perfect_film_eV": {"edge": {"r²SCAN, whole hole": -0.23, "r²SCAN, half a hole": -0.3, "LAK, whole hole": -0.23}, "mean energy": {"r²SCAN, whole hole": -0.1, "r²SCAN, half a hole": -0.15, "LAK, whole hole": -0.09}}, "run_times": ["r²SCAN ground state, with core levels and field gradients, in VASP, 2 runs (167 to 168 atoms): 503 to 785 s each on 16 vCPUs (AMD EPYC, Intel Xeon).", "r²SCAN single point with a core hole, and its absorption at that density, in VASP, 2 runs (167 to 168 atoms): 1,730 to 1,957 s each on 16 vCPUs (Intel Xeon).", "r²SCAN single point with half a core hole, and its absorption at that density, in VASP, 2 runs (167 to 168 atoms): 1,864 to 2,303 s each on 16 vCPUs (AMD EPYC, Intel Xeon).", "LAK single point with a core hole, and its absorption at that density, in VASP, 2 runs (167 to 168 atoms): 2,119 to 2,372 s each on 16 vCPUs (AMD EPYC, Intel Xeon).", "LAK ground state, with core levels and field gradients, in VASP, 2 runs (167 to 168 atoms): 674 to 854 s each on 16 vCPUs (AMD EPYC, Intel Xeon)."]}